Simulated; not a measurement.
{"formula": "PrTbO2Br2", "space_group": "P4mm", "property": "band gap", "method": {"name": "HSE06, without phonons or spin–orbit coupling", "program": "our DFT code", "known_error": "In our tests on crystals other than halides to which it gave 4 to 6 eV, HSE06 missed 14 measured band gaps by 0.4 eV on average, nearly always too narrow, and 28 edges of absorption by as much, either way."}, "notes": ["Real 4f levels can lie within the gap, and absorb light below it.", "The remaining notes are on the crystal's structure and ground state.", "Pr and Tb are calculated as trivalent, with their 4f electrons held in the core, so those moments and levels are left out. Their PAW files are pslibrary's, regenerated with an added f projector that was set by agreement with VASP."], "values": {"band_gap_eV": 5.45, "gap_type": "direct", "valence_top_at": "Γ", "conduction_bottom_at": "Γ", "least_direct_gap_eV": 5.45}, "structure": {"cell": {"a": 3.96, "c": 7.845}, "sites": [["Pr", "1a", 0, 0, 0], ["Tb", "1b", 0.5, 0.5, 0.2988], ["O", "2c", 0.5, 0, 0.1614], ["Br", "1a", 0, 0, 0.503], ["Br", "1b", 0.5, 0.5, 0.8035]], "relaxed_in": "r²SCAN+rVV10", "starting_structure": "a calculated one from the Open Quantum Materials Database"}, "ground_state": {"method": "r²SCAN+rVV10", "program": "our DFT code", "energy_above_hull_meV_per_atom": 17, "band_gap_eV": 4.74, "magnetic_order_without_4f_moments": "none"}, "notes_on_the_results": {"notes": ["The remaining notes are on the crystal's structure and ground state.", "Pr's filled 4f level can really lie above the anions' bands, and narrow the gap greatly. Pr₂O₃'s measured optical gap is 3.9 eV (quoted by Boust et al., arXiv:2110.00400), while in our test HSE06 gave 5.3 with Pr's 4f shell frozen. Tb's filled 4f level can really lie above the anions' bands, and narrow the gap greatly. Tb₂O₃'s measured optical gap is 3.8 eV (quoted by Gillen et al., arXiv:1208.0503), while in our test HSE06 gave 5.1 with Tb's 4f shell frozen."]}, "run_times": {"this_property": ["Our DFT code, HSE06 single point with band energies (6 atoms, 75 k-points, bands at 5 k-points): 57 s on 16 vCPUs (Intel Xeon)."]}}